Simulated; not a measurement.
{"formula": "Pb3O4", "space_group": "P4_2/mbc", "property": "relaxed structure and ground state", "method": {"name": "r²SCAN", "program": "dft", "spin_orbit_shift_from": {"band gap": "r²SCAN+SOC", "formation energy": "r²SCAN+SOC"}, "in_general": "The crystal is relaxed with density functional theory in a plane-wave PAW code, using r²SCAN, a meta-GGA functional, with spin. DFT starts from a learned potential's guess (PET-MAD or PET-OMat) where that lies near the starting structure, and from the starting structure too where the guess goes far. A few collinear magnetic orders are tried wherever a moment survives, and the relaxation keeps the starting symmetry unless such an order lowers it. All this is at 0 K, for perfectly ordered crystals, without zero-point energy, spin–orbit coupling, a Hubbard U or long-range dispersion forces."}, "structure": {"cell": {"a": 8.902, "c": 6.631}, "sites": [["Pb", "4d", 0, 0.5, 0.25], ["Pb", "8h", 0.1453, 0.1641, 0], ["O", "8g", 0.3289, 0.8289, 0.25], ["O", "8h", 0.0945, 0.6342, 0]], "relaxed_in": "r²SCAN", "starting_structure": "a measured one from the Crystallography Open Database", "before_relaxation": {"space_group": "P4_2/mbc", "cell": {"a": 8.811, "c": 6.563}, "sites": [["Pb", "4d", 0, 0.5, 0.25], ["Pb", "8h", 0.14, 0.163, 0], ["O", "8g", 0.329, 0.829, 0.25], ["O", "8h", 0.096, 0.637, 0]]}}, "values": {"volume_Å3_per_atom": 18.76, "density_g_per_cm3": 8.67, "formation_energy_eV_per_atom": -1.166, "cohesive_energy_eV_per_atom": 4.0, "band_gap_eV": 1.52, "least_direct_gap_eV": 1.6, "formation_energy_with_spin_orbit_eV_per_atom": -1.059, "band_gap_with_spin_orbit_eV": 1.48, "magnetic_order": "none"}, "measured": ["Measured at 293 K: a = 8.811 Å and c = 6.563 Å (Gavarri and Weigel, Journal of Solid State Chemistry, 1975; COD 9012124). The relaxed volume is 3.1% larger. In the measured cell, the relaxed fractional coordinates put every atom within 0.05 Å of its measured place."], "notes_on_the_results": {"notes": ["Relaxed Pb₃O₄: space group P4_2/mbc, 28 atoms in the primitive cell, 18.76 Å³ per atom, 8.67 g/cm³", "Neighbours: Pb1 has 6 O (2 at 2.15 and 4 at 2.21 Å) [PbO₆ octahedron, angles 83 to 99°]. Pb2 has 4 O (2 at 2.23, 1 at 2.33 and 1 at 2.79 Å) [PbO₄, all to one side, with angles of 70, 88, 96 and 146°]. O1 has 3 Pb (1 at 2.15 and 2 at 2.23 Å). O2 has 4 Pb (2 at 2.21, 1 at 2.33 and 1 at 2.79 Å). The shortest Pb–Pb distance is 3.32 Å.", "Formation energy: −1.166 eV per atom, from fcc Pb (space group Fm-3m) and O₂ molecules.", "Magnetism: no moments survive from a start with parallel spins.", "Band gap (r²SCAN): 1.52 eV, indirect, from M to Γ. The least direct gap is 1.60 eV, at Γ.", "Band gap in r²SCAN, with spin–orbit coupling: 1.48 eV, against 1.52 eV without it. With it the least direct gap is 1.54 eV.", "In r²SCAN the coupling raises the formation energy by 0.107 eV per atom, to −1.059."]}, "run_times": {"this_calculation": ["r²SCAN single point, 3 runs (28 atoms): from 10 s (3×3×3 k-mesh) to 48 s (16 k-points, spin-polarised) on 4 vCPUs, summing to 74 s.", "r²SCAN relaxation (28 atoms, 16 k-points, 5 steps): 46 s on 4 vCPUs (Intel Xeon Platinum 8375C).", "r²SCAN single point with band energies (28 atoms, 16 k-points, bands at 59 k-points): 19 s on 16 vCPUs (Intel Xeon).", "r²SCAN single point with band energies (28 atoms, 16 k-points, bands at 22 k-points): 24 s on 4 vCPUs (Intel Xeon Platinum 8488C).", "r²SCAN+SOC single point with band energies (28 atoms, 3×3×3 k-mesh, bands at 12 k-points): 4 s on one H100 GPU.", "r²SCAN+SOC single point with band energies (28 atoms, 3×3×3 k-mesh, bands at 12 k-points): 35 s on 16 vCPUs (Intel Xeon).", "Together these used 24 vCPU-minutes and 4 s of an H100."]}}